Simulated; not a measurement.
{"formula": "Li2TiGeO5", "space_group": "P4/nmm", "property": "the electronic and static permittivities, Born charges and optical vibrations at Γ", "method": {"name": "the dielectric response, starting from the crystal as relaxed in r²SCAN+rVV10", "program": "our DFT code", "run_in": "r²SCAN+rVV10", "as_run": ["Our DFT code calculated the response to a field by perturbation theory in r²SCAN, and the vibrations at Γ from displacements in r²SCAN+rVV10, for the relaxed crystal."], "by_quantity": ["birefringence: r²SCAN, of the electrons alone, at long wavelengths; in size", "electronic permittivity: r²SCAN", "refractive index: r²SCAN, of the electrons alone, at long wavelengths"], "in_general": "Perturbation theory gives the electronic permittivity and, except in most magnets, the Born charges. Where it can't take the ground state's functional, another stands in. Harmonic vibrations give the ions' part. Against measurements, r²SCAN's electronic permittivity was typically 5% off (HSE06's 2%), at worst 31% high or 66% low, and the top frequency 3%. Across 120 crystals, r²SCAN's static permittivity was typically 4% off below 20, and 21% above. Our DFT code gives the electrons' response and force constants. A repeat uses VASP. Our own scripts take slopes where runs give only forces or Berry phases, impose symmetry and sum rules, find the modes, and apply Gonze and Lee's formulas."}, "notes": ["Our DFT code calculated the response to a field by perturbation theory in r²SCAN, and the vibrations at Γ from displacements in r²SCAN+rVV10, for the relaxed crystal."], "caution": "Some of these results are doubtful; see the notes after them.", "structure": {"origin_choice": 2, "cell": {"a": 6.595, "c": 4.39}, "sites": [["Li", "4d", 0, 0, 0], ["Ti", "2c", 0.25, 0.25, 0.3897], ["Ge", "2b", 0.75, 0.25, 0.5], ["O", "2c", 0.25, 0.25, 0.7782], ["O", "8i", 0.25, 0.5366, 0.2644]], "relaxed_in": "r²SCAN+rVV10", "starting_structure": "a calculated one from the Materials Project"}, "values": {"electronic_permittivity": "3.52 (in r²SCAN)", "static_permittivity": null, "refractive_index": "1.876 (in r²SCAN)", "birefringence": "0.077 (in r²SCAN)", "lowest_optical_vibration_at_Γ_in_cm⁻¹": -59, "highest_vibration_at_Γ_without_the_longitudinal_shift_in_cm⁻¹": 868, "highest_vibration_at_Γ_with_the_longitudinal_shift_in_cm⁻¹": 932}, "notes_on_the_results": {"notes": ["Electronic permittivity ε∞, with the ions held: 3.62 in the plane of a and b and 3.33 along c, with a mean of 3.52. Well below the gap and above the vibrations, the mean gives a refractive index of 1.876, and the birefringence is 0.077, with the lower index for a field along c.", "Born charges in e, as means over directions: Li +1.13 (principal values +0.96, +1.08 and +1.35), Ti +4.25 (principal values +3.57, +4.58 and +4.58), Ge +3.45 (principal values +2.39, +3.98 and +3.98), O1 −1.76 (principal values −3.09, −1.10 and −1.10), O2 −2.05 (principal values −3.32, −1.45 and −1.37).", "The static permittivity is too unsure to count as a result. A vibration at Γ is imaginary, at 59i cm⁻¹, so in r²SCAN+rVV10 the crystal would distort, unless zero-point motion or heat holds it. The ions' response holds only at a minimum. Moving the atoms along the vibration at 59i cm⁻¹ would lower the space group to Aem2 or Pmn2_1, or further, depending on how its components are combined. From the electrons and the real vibrations alone, the static permittivity would be 10.5 in the plane of a and b and 8.96 along c, with a mean of 10.0.", "Optical vibrations at Γ, without the longitudinal shift, run from 59i to 868 cm⁻¹, and number 51. The lowest one's kinetic energy is 60% Li and 39% O, and the highest one's 88% O. With the field that a long polar wave brings, the highest frequency in any direction is 932 cm⁻¹, and that vibration's kinetic energy is 76% O and 17% Ti.", "By site, the lowest vibration's kinetic energy is 60% Li and 36% O1."], "on_the_method": {"caveats": ["The static permittivity is too unsure to count as a result. A vibration at Γ is imaginary, at 59i cm⁻¹, so in r²SCAN+rVV10 the crystal would distort, unless zero-point motion or heat holds it."]}}, "run_times": {"this_calculation": ["Our DFT code, r²SCAN+rVV10 finite-difference Γ-point phonons with their ground state (18 atoms, 48 k-points): 38 s on 16 vCPUs (Intel Xeon).", "Our DFT code, r²SCAN DFPT permittivity and Born charges with their ground state (18 atoms, 48 k-points, further k-points of its own for the field's response): 7 s on 16 vCPUs (AMD EPYC).", "Together these used 12 vCPU-minutes."]}}